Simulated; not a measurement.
{"formula": "Ti2WPt", "space_group": "P4/mmm", "property": "optical response and colour of a metal", "method": {"name": "r²SCAN", "program": "dft", "known_error": "In our tests on 21 metals, its reflectance near 633 nm missed the measured one by 4 percentage points in the median, but by 19 to 28 in copper, TiN and AuAl₂, and in an earlier test by 38 in VN."}, "notes": ["The spectrum is that of independent particles, without local fields or spin–orbit coupling. The free electrons' damping isn't calculated, but taken as 0.1 eV. The transitions between bands are smeared by 0.1 eV, and their lifetimes, which would smooth peaks and dips, are left out.", "A reflectance is a flat surface's at normal incidence, and the colour is that of its mirror reflection in daylight. They and ε are means over polarisations. The film is free-standing and has that mean ε, and the sunlight is AM1.5G. The sphere is far smaller than the wavelength, and a value for a range is a mean over photon energy. The dip is the lowest clear local minimum from 390 to 750 nm, and its place is only rough.", "The lowest plasmon is taken as the first energy at which ε₁ rises through zero with an ε₂ under 2, or under 5 if that zero is sharp. The strongest peak of energy loss can lie far higher. Over 8 eV ε₁ often grazes zero, so the plasmon can be many eV wide, and another zero could have counted. Its energy hasn't been tested against measurement."], "structure": {"cell": {"a": 3.174, "c": 6.218}, "sites": [["Ti", "2g", 0, 0, 0.2435], ["W", "1c", 0.5, 0.5, 0], ["Pt", "1d", 0.5, 0.5, 0.5]], "relaxed_in": "r²SCAN", "starting_structure": "a calculated one from the Alexandria database"}, "values": {"unscreened_plasma_energy_of_free_electrons_eV": 4.93, "least_unscreened_plasma_energy_over_polarisations_eV": 3.52, "polarisation_of_plasmon_and_onset": "across c", "lowest_plasmon_eV": 13.46, "interband_onset_eV": null, "reflectance_percent": {"450 nm": 55, "550 nm": 60, "633 nm": 65, "650 nm": 66}, "permittivity_at_633_nm": {"ε1": -8.1, "ε2": 29}, "dip_in_reflectance": {"wavelength_nm": 400, "reflectance_percent": 45}, "interband_ε2": {"0.5 eV": 55, "0.75 eV": 45, "1 eV": 39, "1.25 eV": 40, "1.5 eV": 39, "2 eV": 27, "3 eV": 13, "5 eV": 14}, "plasmonic_quality_−ε1/ε2_at_633_nm": 0.28, "colour_CIELAB": {"L*": 82, "a*": 0, "b*": 6, "C*": 6}, "sunlight_absorbed_by_an_opaque_piece_percent": 37, "daylight_through_a_10_nm_film_percent": 18, "width_of_hyperbolic_range_eV": 0.0, "absorption_of_a_small_sphere_in_water_um2_per_um3": {"400 to 700 nm": 14, "700 to 1350 nm": 3.3}, "mean_interband_ε2_from_800_to_2500_nm": 42}, "ground_state": {"method": "r²SCAN", "program": "dft", "energy_above_hull_meV_per_atom": 39, "magnetic_order": "none"}, "notes_on_the_results": {"notes": ["The free electrons' plasma energy is 4.93 eV (5.5 across c and 3.5 along c). The plasmon is given for light polarised across c, where the crystal conducts best. That polarisation's ε₁ first rises through zero at 1.35 eV, but with an ε₂ of 38 that is too damped to count as a plasmon. The lowest zero that is sharp, or has little loss, is the plasmon at 13.46 eV.", "Up to 8 eV, the mean ε₂ of the transitions between bands has a local peak of 19 at 4.0 eV. For light polarised across c, the ε₂ of the transitions between bands is already over 1 at 0.3 eV, the lowest energy that is looked at, so no onset is given. A clear window, in which it stays under 1 just above the plasmon, is looked for only where the plasmon lies under 5 eV.", "At 633 nm, depending on the polarisation, it reflects 66% across c and 64% along c, a contrast of 2 points.", "The absorption of a small sphere of it in water has no strong, clear peak between 0.5 and 5 eV, but rises to 40 μm² per μm³ by 5 eV. The sphere's plasmon needs ε₁ near −3.5 and a small ε₂.", "From 0.78 eV to 1.34 eV, ε₁ is negative for one polarisation and positive for another, and that is the widest of several such stretches. But to count as hyperbolic it has to be larger in size than ε₂ in both, and no such range is 0.05 eV wide. Within that stretch it comes nearest at 0.88 eV, where ε is −11 + 46i across c and 9.0 + 35i along c."]}, "run_times": {"this_property": ["r²SCAN single point with independent-particle optics (4 atoms, 968 k-points, 484-point k-mesh for the optics, 70 bands, k·p interpolation between the k-points): 43 s on 4 vCPUs (AMD EPYC)."]}}